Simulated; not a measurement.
{"formula": "Sr5Ag4Zn", "space_group": "P4/mmm", "property": "relaxed structure and formation energy", "method": {"name": "r²SCAN", "program": "dft", "known_error": "On alloys and other crystals with few anions or none in our tests, it missed measured formation enthalpies by 0.05 eV per atom and volumes by 1.5% on average. Its competing phases and elements may have used any of our builds. Put on one zero, their energies agreed within 0.13 meV per atom in nine of ten, but about one magnetic run in fifty ended in another state."}, "notes": ["A learned potential took the relaxation's first steps, and DFT finished it. No distortion of lower symmetry was looked for, except any that an order of spins or orbitals brings, so the crystal may be unstable against one.", "The hull is built from a list of measured and predicted phases of these elements, in the same method. Most of those were relaxed by a learned potential and then loosely by DFT, which in a few left the potential's cell as it was.", "In our tests the cohesive energies of 22 transition metals missed by 0.4 eV per atom on average, and a compound carries its elements' errors in proportion.", "The states at the Fermi level are averaged over about 0.1 eV.", "A label such as Sr1 counts that element's sites, in the structure's order.", "The formation energy is relative to fcc Sr (ferromagnetic in r²SCAN, unlike the real metal; the moments lower that metal by about 8 meV per Sr atom), fcc Ag and hcp Zn.", "Our list of phases has no other structure of this formula, so none was compared."], "values": {"formation_energy_eV_per_atom": -0.213, "energy_above_hull_meV_per_atom": 58, "cohesive_energy_eV_per_atom": 2.41, "band_gap_eV": 0.0, "states_at_fermi_level_per_eV_per_atom": 0.82, "unenhanced_sommerfeld_coefficient_mJ_per_K2_per_mol_of_atoms": 1.92, "density_g_per_cm3": 5.26, "volume_Å3_per_atom": 29.52, "magnetic_order": "none", "dimensions_of_bonding": 3, "is_polar": false, "nearest_neighbours_Å": {"Sr–Zn": 3.36, "Sr–Ag": 3.37}, "neighbours": {"Sr1": "8 Ag at 3.37 Å and 6 Sr (2 at 3.88 and 4 at 3.90 Å)", "Sr2": "8 Ag (4 at 3.37 and 4 at 3.38 Å) and 6 Sr (1 at 3.88, 4 at 3.90 and 1 at 3.92 Å)", "Sr3": "4 Zn at 3.36 Å, 4 Ag at 3.38 Å and 6 Sr (1 at 3.85, 4 at 3.90 and 1 at 3.92 Å)", "Ag1": "8 Sr at 3.37 Å [cube]", "Ag2": "8 Sr at 3.38 Å", "Zn": "8 Sr at 3.36 Å [cube]"}, "shortest_distances_of_other_pairs_Å": {"Ag–Zn": 3.89, "Ag–Ag": 3.89, "Zn–Zn": 3.9}, "lowest_mixture_of_other_formulas": [{"formula": "Sr4Ag3Zn", "space_group": "Pmm2", "share_of_atoms": 0.8, "formation_energy_eV_per_atom": -0.267, "structure_is_from": "OQMD"}, {"formula": "SrAg", "space_group": "Pnma", "share_of_atoms": 0.2, "formation_energy_eV_per_atom": -0.289, "structure_is_from": "the Materials Project"}], "energy_above_that_mixture_meV_per_atom": 58}, "structure": {"cell": {"a": 3.896, "c": 19.447}, "sites": [["Sr", "1a", 0, 0, 0], ["Sr", "2g", 0, 0, 0.1996], ["Sr", "2g", 0, 0, 0.4011], ["Ag", "2h", 0.5, 0.5, 0.1], ["Ag", "2h", 0.5, 0.5, 0.3], ["Zn", "1d", 0.5, 0.5, 0.5]], "relaxed_in": "r²SCAN", "before_relaxation": {"source": "a calculated one from the Alexandria database", "space_group": "P4/mmm", "cell": {"a": 3.939, "c": 19.513}, "sites": [["Sr", "1a", 0, 0, 0], ["Sr", "2g", 0, 0, 0.1991], ["Sr", "2g", 0, 0, 0.4], ["Ag", "2h", 0.5, 0.5, 0.0997], ["Ag", "2h", 0.5, 0.5, 0.2996], ["Zn", "1d", 0.5, 0.5, 0.5]]}}, "notes_on_the_results": {"notes": ["No lower state came from starting with parallel spins."]}, "run_times": {"relaxation_and_ground_state": ["The learned potential PET-MAD, first guess at the structure, which DFT may not use (10 atoms): 12 s on 4 vCPUs (AMD EPYC).", "r²SCAN single point, 5 runs (10 atoms): from 10 s (128 k-points, light settings) to 23 s (36 k-points, spin-polarised) on 4 vCPUs (AMD EPYC), summing to 90 s.", "r²SCAN relaxation, 2 runs (10 atoms, 4 steps): 10 s (128 k-points) and 12 s (324 k-points) on 16 vCPUs (AMD EPYC).", "r²SCAN single point with band energies (10 atoms, 144 k-points, bands at 111 k-points): 18 s on 16 vCPUs (AMD EPYC).", "Together these used 17 vCPU-minutes."]}}